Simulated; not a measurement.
{"formula": "Ca4Bi2O", "space_group": "I4/mmm", "property": "Seebeck coefficient against doping and temperature", "of": {"carriers": "electrons"}, "method": {"name": "Boltzmann equation at a constant relaxation time, on r²SCAN's bands with spin–orbit coupling and without rVV10", "program": "The DFT code and BoltzTraP2 26.3.1", "known_error": "In our tests on 18 doped crystals with gaps under 1 eV in r²SCAN, it missed 76 measured coefficients by 24 μV/K in the median, and nine in ten by under 100. Our checks add no k-points between the lines that a note describes, so a value can occasionally be off by several times what they show, above all where many bands cross near an edge, as in a supercell."}, "notes": ["Each mass is that of one parabolic band with as many electrons and the same conductivity or Seebeck coefficient. Those are of the electrons alone, and count the undoped crystal's own among them.", "The values without an axis are for grains of all orientations side by side.", "While one sign of carrier conducts, the coefficient depends on how the relaxation time changes with energy, and not on its length. The second set of values has scattering in proportion to the density of states, which in doped crystals missed measurements by more, nearly always falling short, and sometimes had the wrong sign.", "Doping only moves the Fermi level in the static crystal's bands, which is crude at 10²¹ per cm³. Phonon drag and polarons are left out, and whether the crystal can be so doped or so heated isn't calculated.", "The remaining notes are on the crystal's structure and ground state.", "Without spin–orbit coupling, the gap in r²SCAN+rVV10 of a compound of Pb, Bi or Po can be far wider than the real one, as it is in PbTe and Bi₂Te₃.", "With spin–orbit coupling a gap in r²SCAN+rVV10 is usually too narrow, so it needn't be nearer the real one than the gap without."], "caution": "Some of these results are doubtful; see the notes after them.", "structure": {"cell": {"a": 4.716, "c": 16.418}, "sites": [["Ca", "4c", 0, 0.5, 0], ["Ca", "4e", 0, 0, 0.1631], ["Bi", "4e", 0, 0, 0.3594], ["O", "2a", 0, 0, 0]], "relaxed_in": "r²SCAN+rVV10", "starting_structure": "a calculated one from the Materials Project"}, "values": {"net_doping_per_cm3": [1e+18, 1e+19, 1e+20, 1e+21], "seebeck_coefficient_microvolt_per_K": {"300 K": [-341, -160, -53, null], "600 K": [-441, -251, -106, null], "900 K": [-322, -317, -158, null]}, "seebeck_coefficient_with_scattering_by_density_of_states_microvolt_per_K": {"300 K": [-289, -111, -16, null], "600 K": [-375, -185, -42, null], "900 K": [-304, -236, -72, null]}, "seebeck_coefficient_by_axis_microvolt_per_K": {"a": {"300 K": [-340, -159, -52, null], "600 K": [-440, -250, -105, null], "900 K": [-347, -316, -157, null]}, "c": {"300 K": [-353, -172, -61, null], "600 K": [-455, -267, -112, null], "900 K": [-138, -324, -161, null]}}, "conductivity_over_relaxation_time_1e18_per_ohm_m_s": {"300 K": [0.11, 1.0, 7.8, null], "600 K": [0.094, 0.91, 7.4, null], "900 K": [0.12, 0.79, 6.8, null]}, "conductivity_over_relaxation_time_by_axis_1e18_per_ohm_m_s": {"a": {"300 K": [0.15, 1.4, 10, null], "600 K": [0.13, 1.2, 9.9, null], "900 K": [0.15, 1.1, 9.1, null]}, "c": {"300 K": [0.026, 0.26, 2.4, null], "600 K": [0.025, 0.25, 2.3, null], "900 K": [0.041, 0.23, 2.1, null]}}, "undoped_seebeck_coefficient_microvolt_per_K": {"300 K": null, "600 K": -1, "900 K": 10}, "undoped_seebeck_coefficient_with_scattering_by_density_of_states_microvolt_per_K": {"300 K": -229, "600 K": -129, "900 K": -73}, "undoped_seebeck_coefficient_by_axis_microvolt_per_K": {"a": {"300 K": -157, "600 K": -72, "900 K": -43}, "c": {"300 K": 604, "600 K": 358, "900 K": 269}}, "undoped_conductivity_over_relaxation_time_1e18_per_ohm_m_s": {"300 K": 3.3e-06, "600 K": 0.0054, "900 K": 0.082}, "undoped_conductivity_over_relaxation_time_by_axis_1e18_per_ohm_m_s": {"a": {"300 K": 4.2e-06, "600 K": 0.0068, "900 K": 0.1}, "c": {"300 K": 1.5e-06, "600 K": 0.0026, "900 K": 0.042}}, "undoped_carriers_of_each_sign_per_cm3": {"300 K": 16000000000000.0, "600 K": 2.9e+16, "900 K": 5.1e+17}, "fermi_level_above_the_conduction_band_bottom_eV": {"300 K": [-0.04, 0.04, 0.2, null], "600 K": [-0.14, -0.01, 0.19, null], "900 K": [-0.25, -0.08, 0.15, null]}, "conductivity_mass_in_electron_masses": {"300 K": [0.26, 0.27, 0.36, null], "600 K": [0.3, 0.31, 0.38, null], "900 K": [0.35, 0.36, 0.42, null]}, "seebeck_mass_in_electron_masses": {"300 K": [0.3, 0.31, 0.39, null], "600 K": [0.34, 0.34, 0.42, null], "900 K": [0.39, 0.4, 0.47, null]}, "highest_power_factor_over_relaxation_time_1e10_W_per_m_K2_s": {"300 K": 3.4, "600 K": 14, "900 K": 29}, "doping_at_that_power_factor_per_cm3": {"300 K": 7e+20, "600 K": 8e+20, "900 K": 9e+20}, "seebeck_coefficient_at_that_power_factor_microvolt_per_K": {"300 K": -32, "600 K": -62, "900 K": -87}, "with_a_coefficient_of_at_least_100_microvolt_per_K": {"highest_power_factor_over_relaxation_time_1e10_W_per_m_K2_s": {"300 K": 2.7, "600 K": 8.4, "900 K": 24}, "doping_at_that_power_factor_per_cm3": {"300 K": 1e+19, "600 K": 1e+20, "900 K": 5e+20}, "seebeck_coefficient_at_that_power_factor_microvolt_per_K": {"300 K": -137, "600 K": -101, "900 K": -101}}, "gap_of_these_bands_eV": 0.65}, "ground_state": {"method": "r²SCAN+rVV10", "program": "dft", "energy_above_hull_meV_per_atom": 0, "magnetic_order": "none"}, "notes_on_the_results": {"notes": ["The undoped crystal's own electrons and holes change the coefficient by 10 μV/K or more up to 10¹⁸ per cm³ at 900 K, and the second set's often at heavier doping and lower temperature too. Those values hang on the gap, and on giving electrons and holes the same relaxation time. r²SCAN usually makes a gap too narrow. HSE06 gives these bands a gap of 0.87 eV.", "The bands have a gap of 0.65 eV, against a gap of 1.17 eV without spin–orbit coupling.", "Within 0.3 eV of their bottom, the conduction bands have minima at the zone-boundary point k = (0, 0, 1) (one valley). Here k is in the reciprocal axes of the conventional cell. Valleys with a barrier of under 15 meV between them count as one. Where two bands cross, the interpolation can make the crossing look like a valley.", "The sums count the calculated bands' states within 1.2 eV of the band edges, with BoltzTraP2's limit on the Fermi function's argument (fd._FD_XMAX) set to 60. For the second set, our script finds the mean squared velocity at each energy in bins of 0.005 meV, on up to eight randomly shifted k-meshes.", "BoltzTraP2 interpolated the bands from 264 k-points that symmetry leaves distinct, and misses further points near the edges by about 1 meV. The crystal's lattice planes lie up to 8.2 Å apart, so each k-point near a band edge was put on a line of 12 across the zone, at right angles to those planes. As a check, the sums were repeated with lines of half as many, and with a Fourier series that is smoother from one line to the next, each time with other random shifts. That changes the given tables of Seebeck coefficients and conductivities by 4% or less, with a coefficient's size taken as at least 86 μV/K and at most 500. Any that it changes by over 5%, or doesn't give, is null, as is an axis's coefficient wherever its conductivity is. So is any mass or power factor that rests on one, or itself changes by over 10%, or whose best doping isn't settled.", "The undoped values hang on the gap, and the coefficient above all on the assumption that electrons and holes have the same relaxation time. At 900 K the two sets disagree even in its sign, so the bands alone don't settle it. At 300 and 600 K they hold only for a perfect crystal, since a real one's defects can outnumber so few carriers.", "A Seebeck coefficient is also null where the Fermi level would lie over 0.5 eV beyond the gap, which wasn't calculated.", "The highest power factor is sought among the dopings of 10¹⁷ to 10²¹ per cm³ that give the coefficient the carriers' own sign, and leave the Fermi level within 0.5 eV of the gap. At 300, 600 and 900 K it is still rising at one of those limits. At 300, 600 and 900 K its coefficient is under 100 μV/K in size, so the carriers' own conduction of heat would leave a poor thermoelectric."]}, "run_times": {"this_property": ["r²SCAN single point, 2 runs (7 atoms): 7 s (75 k-points) and 9 s (243 k-points) on 4 vCPUs (Intel Xeon).", "r²SCAN single point with band energies, 3 runs (7 atoms, 75 k-points): from 6 s (bands at 6 k-points) to 10 s (bands at 39 k-points) on 4 vCPUs (Intel Xeon), summing to 23 s.", "r²SCAN+SOC single point with band energies, 4 runs (7 atoms, 75 k-points): from 12 s (bands at 30 k-points) to 32 s (bands at 48 k-points) on 16 vCPUs, summing to 73 s.", "r²SCAN+SOC single point with band energies (7 atoms, 75 k-points, bands at 150 k-points): 3.4 min on 4 vCPUs (Intel Xeon).", "BoltzTraP2, band interpolation and Boltzmann transport, 3 runs (7 atoms, 9 bands): from 18 s (264 irreducible k-points) to 23 s (220 irreducible k-points) on 4 vCPUs (Intel Xeon), summing to 62 s.", "BoltzTraP2, band interpolation and search for valleys (7 atoms, 9 bands, 120 irreducible k-points): 8 s on 4 vCPUs (AMD EPYC).", "Together these used 40 vCPU-minutes."]}}